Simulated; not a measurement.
{"formula": "YMnInTe3", "space_group": "Pnma", "property": "Bader charges", "method": {"name": "r²SCAN+rVV10, with Bader's analysis of the density", "program": "our DFT code", "known_error": "In our tests on over 100 crystals, our DFT code's and VASP's mean charges of an element differed by 0.01 e in the median, and by about 0.3 e at most, in perchlorates, where our DFT code's match a calculation with all the electrons."}, "notes": ["A Bader charge is not an oxidation state: in a salt it's usually smaller, and in an alloy it also counts how the atoms share the space.", "Our own script averages the atoms' charges, and gives any maximum of the density on a bond between two like atoms of a non-metal or metalloid to those atoms.", "The values leave out spin–orbit coupling.", "The remaining notes are on the crystal's structure and ground state.", "Without a U, the gap in r²SCAN+rVV10 of a compound with moments on an open d shell can be several times too narrow.", "r²SCAN+rVV10 can choose the wrong magnetic order, or give one to a crystal that really has none."], "values": {"mean_charges_e": {"Y": 1.83, "Mn": 0.85, "In": 0.59, "Te": -1.09}, "mean_basin_volumes_Å3": {"Y": 16.3, "Mn": 15.5, "In": 29.5, "Te": 42.4}}, "structure": {"cell": {"a": 11.574, "b": 4.349, "c": 14.983}, "sites": [["Y", "4c", 0.0142, 0.25, 0.2456], ["Mn", "4c", 0.2377, 0.25, 0.7135], ["In", "4c", 0.2719, 0.25, 0.0056], ["Te", "4c", 0.0435, 0.25, 0.6147], ["Te", "4c", 0.2623, 0.25, 0.3252], ["Te", "4c", 0.4257, 0.25, 0.6083]], "relaxed_in": "r²SCAN+rVV10", "starting_structure": "a calculated one from the Open Quantum Materials Database"}, "ground_state": {"method": "r²SCAN+rVV10", "program": "our DFT code", "energy_above_hull_meV_per_atom": 31, "magnetic_order": "antiferromagnetic"}, "run_times": {"this_property": ["Our DFT code, r²SCAN+rVV10 single point with Bader charges (48 atoms, 36 k-points, spin-polarised): 3.9 min on 16 vCPUs (AMD EPYC)."]}}